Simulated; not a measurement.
{"formula": "MgCd2I6", "space_group": "C2/m", "property": "refractive index and optical absorption", "method": {"name": "r²SCAN+rVV10 by independent particles, moved to HSE06's gap, without excitons, local fields, phonons or spin–orbit coupling", "program": "dft", "known_error": "In our tests on 54 crystals with direct gaps over 1.2 eV, it missed the refractive index measured below the gap by 3% on average, while Abbe numbers were about a quarter too high, and absorption near the edge was often only half the measured."}, "notes": ["Local fields would lower the index and the absorption most for light polarised perpendicular to its layers. In our tests on four layered semiconductors, that index less the one within the layers was 0.2 to 0.6 too high, so a large birefringence may be half the real one, and a small one many times too small or of the wrong sign. If p, d or f levels of I form a band edge, spin–orbit coupling mixes them, which can brighten a weak or forbidden transition, though not one that parity forbids, and can shrink the spread between polarisations.", "The onsets share the error of HSE06's gap. In our tests on 31 oxides and halides of Zn, Cd, Ga, In, Ge, Sn or Sb, HSE06's gap was nearly always narrower than the measured one, by 0.55 eV on average.", "Coordinates of k are in the reciprocal axes of the conventional cell.", "The remaining notes are on the crystal's structure and ground state.", "The gap of a halide in r²SCAN+rVV10 is typically 25 to 35% too narrow, by our tests.", "With spin–orbit coupling a gap in r²SCAN+rVV10 is usually too narrow, so it needn't be nearer the real one than the gap without."], "caution": "Some of these results are doubtful; see the notes after them.", "values": {"refractive_index_at_long_wavelengths": 2.16, "electronic_permittivity": 4.67, "refractive_index_at_589_nm": 2.25, "refractive_index_at_589_nm_by_polarisation": {"at 38° from c": 2.22, "along b": 2.26, "at 52° from a": 2.27}, "birefringence_at_long_wavelengths": 0.042, "birefringence_at_589_nm": 0.05, "abbe_number": 18, "onset_of_direct_absorption_at_1_per_μm_eV": 3.69, "onset_above_band_gap_eV": 0.55, "onset_of_direct_absorption_at_10_per_μm_eV": 4.37, "direct_absorption_at_589_nm_per_μm": 0, "efficiency_of_an_ideal_solar_cell_0.5_μm_thick_by_direct_absorption_percent": 0.6}, "structure": {"cell": {"a": 18.419, "b": 4.216, "c": 8.462, "beta": 103.44}, "sites": [["Mg", "2a", 0, 0, 0], ["Cd", "4i", 0.3336, 0, 0.6674], ["I", "4i", 0.1637, 0, 0.0809], ["I", "4i", 0.1666, 0, 0.5828], ["I", "4i", 0.5008, 0, 0.7585]], "relaxed_in": "r²SCAN+rVV10", "starting_structure": "a calculated one from the Alexandria database"}, "ground_state": {"method": "r²SCAN+rVV10", "program": "dft", "energy_above_hull_meV_per_atom": 3, "magnetic_order": "none"}, "notes_on_the_results": {"notes": ["Every transition is moved up by 0.56 eV, which makes the least direct gap 3.35 eV, as in HSE06. The band gap in HSE06 is 3.14 eV, and without phonons nothing is absorbed between the two.", "The transition across r²SCAN+rVV10's least direct gap, at the zone-boundary point k = (0.5, 0.5, 0), is weak: its Kane energy 2|p|²/m is 0.02 eV, as a mean over polarisations. That is summed over the 2 transitions within about 0.03 eV of the lowest. The first transition at that point whose mean Kane energy is 1 eV or more lies 1.27 eV higher.", "Direct absorption that is under 1 per μm, but can still matter in a thick piece, begins at the least direct gap of 3.35 eV.", "Some polarisation reaches 1 per μm at 3.63 eV, and at 3.75 eV all of them do, a spread of 0.12 eV. The first polarisation lies at 20° from c and the last at 36° from a, 87° apart.", "Up to 10 eV, the mean ε₂, smoothed by 0.1 eV, has peaks of 6.2 at 5.1 eV, 8.9 at 6.9 eV and 8.3 at 8.2 eV.", "Sunlight (AM1.5G) offers 1.2 mA/cm² above the band gap of 3.14 eV, of which a film 500 nm thick on a mirror, with no reflection at its front, absorbs 0.2 by direct transitions. With only the radiative loss of a perfect absorber with that gap, a film's efficiency would be 0.6%.", "Spin–orbit coupling, which is left out, narrows the least direct gap by 0.29 eV, and may move the onsets by as much."]}, "run_times": {"this_property": ["HSE06 single point with band energies (9 atoms, 36 k-points, bands at 5 k-points): 15 s on 16 vCPUs (AMD EPYC).", "r²SCAN+rVV10 single point with independent-particle optics (9 atoms, 60 k-points, 30-point k-mesh for the optics, 131 bands, k·p interpolation between the k-points): 2.2 min on 4 vCPUs (Intel Xeon).", "r²SCAN+rVV10 single point with independent-particle optics (9 atoms, 60 k-points, 1 k-point for the optics, 23 empty bands): 73 s on 4 vCPUs (Intel Xeon).", "Together these used 18 vCPU-minutes."]}}